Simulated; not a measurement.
{"material": "amorphous Zn₀.₇Sc₀.₃O₀.₇N₀.₃ on 4H-SiC", "family": "amorphous insulators on GaN and silicon carbide", "design": {"channel": "4H-SiC", "host": "Zn", "guest": "Sc", "share": 0.3, "nitrogen": 0.3}, "what": "one periodic stack of amorphous Zn₀.₇Sc₀.₃O₀.₇N₀.₃ and 4H-SiC(0001), with two interfaces", "formula": "Sc19Zn44C120H24N23O50Si120", "method": "Quenched from the melt with the learned potential PET-MAD, and partly relaxed in r²SCAN with the channel's inner planes held. The barriers use this stack's line-up, HSE06 edges for the channel, and dielectric-dependent PBE0 edges for the vibrating glass. The channel is two mirrored halves, whose backs are capped with hydrogen and face each other across a gap.", "check_against_measurements": {"summary": "Barriers for holes were compared with 18 photoemission values from three groups, mostly of simple oxides on GaN. A change of insulator within one group's values was 0.63 eV off, against 1.03 eV for predicting no change, but among the metal oxides alone it was hardly better than predicting no change. Barriers for electrons failed the same check (1.6 eV off, no better than no change), and oxynitrides, the interface's own dipole and the other properties are unchecked.", "properties": {"barrier for holes": {"bar": "missed, with an error in a change of 0.63 eV, where 0.5 was allowed and predicting no change gives 1.03", "least_change_taken_as_resolved": "0.65 eV"}}, "failed": {"barrier for electrons": "an error in a change of 1.63 eV, against a bar of 0.50 and 1.60 for predicting no change"}}, "known_limit": "Against 12 measured cases on GaN and SiC, ten of this method's conduction edges were within about 0.8 eV, as often high as low. MgO's was about 3 eV too low, and that of an oxide of Al and Ti 1.5 eV too high. So a change in the barrier for electrons between insulators was no better than predicting none.", "caveats": ["By our own rule, a cell is partly crystallised if its cations' strongest Bragg peak is over half a perfect crystal's. Glassy ones have 0.15 to 0.4 of it, and some lie between.", "The hybrid's gaps of these glasses can miss those of real films by about 2 eV either way. Silica's is 9.9 eV against a measured 8.9 (Afanas'ev and Stesmans, 2000), and MgO's barriers on GaN are 2.3 eV for holes and 0.1 for electrons, against a measured 1.2 and 2.8 (Supardan and colleagues, 2019)."], "quench_ps": 13.8, "partly_crystallised": false, "strongest_bragg_peak_of_the_cations": 0.242, "barriers_ev": {"electrons": -0.423, "holes": 0.135}, "r2scan_gap_at_one_k_point_ev": 1.093, "largest_force_left_ev_angstrom": 0.443, "structure_from_learned_potential": {"lattice_angstrom": [[9.228, 5.328, 0.0], [-9.228, 5.328, 0.0], [0.0, 0.0, 48.625]], "sites_fractional": [["Si", 0.9963, 0.4993, 0.5646], ["Si", 0.1602, 0.8332, 0.5628], ["Si", 0.9996, 0.0036, 0.5658], ["Si", 0.167, 0.3361, 0.5658], ["Si", 0.3304, 0.6655, 0.5635], ["Si", 0.3308, 0.1677, 0.5627], ["Si", 0.4953, 0.4976, 0.5632], ["Si", 0.6624, 0.8305, 0.5657], ["Si", 0.4926, 0.9985, 0.5628], ["Si", 0.664, 0.3352, 0.5619], ["Si", 0.8293, 0.6635, 0.5632], ["Si", 0.83, 0.1657, 0.5645], ["C", 0.1633, 0.6661, 0.5511], ["C", 0.328, 0.9988, 0.5502], ["C", 0.1644, 0.1676, 0.5508], ["C", 0.3321, 0.501, 0.5506], ["C", 0.4979, 0.8335, 0.551], ["C", 0.4966, 0.3338, 0.5496], ["C", 0.6632, 0.6649, 0.5511], ["C", 0.8297, 0.9978, 0.5516], ["C", 0.6616, 0.1654, 0.5508], ["C", 0.8331, 0.5008, 0.5498], ["C", 0.9946, 0.8329, 0.551], ["C", 0.998, 0.3341, 0.5515], ["Si", 0.1658, 0.6661, 0.5121], ["Si", 0.3322, 0.9996, 0.5116], ["Si", 0.1657, 0.1668, 0.5123], ["Si", 0.333, 0.4998, 0.512], ["Si", 0.5003, 0.8335, 0.5121], ["Si", 0.4997, 0.3336, 0.5113], ["Si", 0.6661, 0.6669, 0.5121], ["Si", 0.8328, 0.9995, 0.5127], ["Si", 0.6661, 0.1665, 0.5119], ["Si", 0.8332, 0.4997, 0.5115], ["Si", 0.9988, 0.8337, 0.5121], ["Si", 0.9999, 0.3334, 0.5126], ["C", 0.1667, 0.5, 0.499], ["C", 0.3333, 0.8333, 0.499], ["C", 0.1667, 1.0, 0.499], ["C", 0.3333, 0.3333, 0.499], ["C", 0.5, 0.6667, 0.499], ["C", 0.5, 0.1667, 0.499], ["C", 0.6667, 0.5, 0.499], ["C", 0.8333, 0.8333, 0.499], ["C", 0.6667, 1.0, 0.499], ["C", 0.8333, 0.3333, 0.499], ["C", 0.0, 0.6667, 0.499], ["C", 0.0, 0.1667, 0.499], ["Si", 0.1667, 0.5, 0.46], ["Si", 0.3333, 0.8333, 0.46], ["Si", 0.1667, 1.0, 0.46], ["Si", 0.3333, 0.3333, 0.46], ["Si", 0.5, 0.6667, 0.46], ["Si", 0.5, 0.1667, 0.46], ["Si", 0.6667, 0.5, 0.46], ["Si", 0.8333, 0.8333, 0.46], ["Si", 0.6667, 1.0, 0.46], ["Si", 0.8333, 0.3333, 0.46], ["Si", 0.0, 0.6667, 0.46], ["Si", 0.0, 0.1667, 0.46], ["C", 0.1667, 0.6667, 0.4471], ["C", 0.3333, 0.0, 0.4471], ["C", 0.1667, 0.1667, 0.4471], ["C", 0.3333, 0.5, 0.4471], ["C", 0.5, 0.8333, 0.4471], ["C", 0.5, 0.3333, 0.4471], ["C", 0.6667, 0.6667, 0.4471], ["C", 0.8333, 0.0, 0.4471], ["C", 0.6667, 0.1667, 0.4471], ["C", 0.8333, 0.5, 0.4471], ["C", 0.0, 0.8333, 0.4471], ["C", 0.0, 0.3333, 0.4471], ["Si", 0.1667, 0.6667, 0.4082], ["Si", 0.3333, 0.0, 0.4082], ["Si", 0.1667, 0.1667, 0.4082], ["Si", 0.3333, 0.5, 0.4082], ["Si", 0.5, 0.8333, 0.4082], ["Si", 0.5, 0.3333, 0.4082], ["Si", 0.6667, 0.6667, 0.4082], ["Si", 0.8333, 0.0, 0.4082], ["Si", 0.6667, 0.1667, 0.4082], ["Si", 0.8333, 0.5, 0.4082], ["Si", 0.0, 0.8333, 0.4082], ["Si", 0.0, 0.3333, 0.4082], ["C", 1.0, 0.5, 0.3954], ["C", 0.1667, 0.8333, 0.3954], ["C", 0.0, 0.0, 0.3954], ["C", 0.1667, 0.3333, 0.3954], ["C", 0.3333, 0.6667, 0.3954], ["C", 0.3333, 0.1667, 0.3954], ["C", 0.5, 0.5, 0.3954], ["C", 0.6667, 0.8333, 0.3954], ["C", 0.5, 1.0, 0.3954], ["C", 0.6667, 0.3333, 0.3954], ["C", 0.8333, 0.6667, 0.3954], ["C", 0.8333, 0.1667, 0.3954], ["Si", 1.0, 0.5, 0.3565], ["Si", 0.1667, 0.8333, 0.3565], ["Si", 0.0, 0.0, 0.3565], ["Si", 0.1667, 0.3333, 0.3565], ["Si", 0.3333, 0.6667, 0.3565], ["Si", 0.3333, 0.1667, 0.3565], ["Si", 0.5, 0.5, 0.3565], ["Si", 0.6667, 0.8333, 0.3565], ["Si", 0.5, 1.0, 0.3565], ["Si", 0.6667, 0.3333, 0.3565], ["Si", 0.8333, 0.6667, 0.3565], ["Si", 0.8333, 0.1667, 0.3565], ["C", 0.1667, 0.6667, 0.3435], ["C", 0.3333, 0.0, 0.3435], ["C", 0.1667, 0.1667, 0.3435], ["C", 0.3333, 0.5, 0.3435], ["C", 0.5, 0.8333, 0.3435], ["C", 0.5, 0.3333, 0.3435], ["C", 0.6667, 0.6667, 0.3435], ["C", 0.8333, 0.0, 0.3435], ["C", 0.6667, 0.1667, 0.3435], ["C", 0.8333, 0.5, 0.3435], ["C", 0.0, 0.8333, 0.3435], ["C", 0.0, 0.3333, 0.3435], ["H", 0.1667, 0.6667, 0.3215], ["H", 0.3333, 0.0, 0.3215], ["H", 0.1667, 0.1667, 0.3215], ["H", 0.3333, 0.5, 0.3215], ["H", 0.5, 0.8333, 0.3215], ["H", 0.5, 0.3333, 0.3215], ["H", 0.6667, 0.6667, 0.3215], ["H", 0.8333, 0.0, 0.3215], ["H", 0.6667, 0.1667, 0.3215], ["H", 0.8333, 0.5, 0.3215], ["H", 0.0, 0.8333, 0.3215], ["H", 0.0, 0.3333, 0.3215], ["Si", 0.0075, 0.5056, 0.9989], ["Si", 0.1678, 0.8382, 0.9989], ["Si", 0.9994, 0.0025, 0.0007], ["Si", 0.1655, 0.3359, 0.0001], ["Si", 0.3375, 0.6749, 0.0009], ["Si", 0.3308, 0.1707, 0.9995], ["Si", 0.4982, 0.5005, 0.9991], ["Si", 0.6704, 0.8372, 0.0005], ["Si", 0.5059, 0.0068, 0.0005], ["Si", 0.6662, 0.339, 0.9976], ["Si", 0.8383, 0.6692, 0.9976], ["Si", 0.8353, 0.1741, 0.9991], ["C", 0.17, 0.6737, 0.013], ["C", 0.3352, 0.0044, 0.0122], ["C", 0.1671, 0.1689, 0.0136], ["C", 0.3341, 0.5044, 0.0128], ["C", 0.5042, 0.8389, 0.0137], ["C", 0.4986, 0.3355, 0.0125], ["C", 0.6685, 0.6673, 0.0118], ["C", 0.8341, 0.0049, 0.0133], ["C", 0.669, 0.1731, 0.0128], ["C", 0.8364, 0.5028, 0.0117], ["C", 0.0013, 0.836, 0.0126], ["C", 0.001, 0.3379, 0.0135], ["Si", 0.1667, 0.6678, 0.0516], ["Si", 0.3334, 0.0008, 0.0513], ["Si", 0.1668, 0.1675, 0.0519], ["Si", 0.3329, 0.5001, 0.0516], ["Si", 0.5008, 0.8344, 0.052], ["Si", 0.5, 0.3336, 0.0513], ["Si", 0.6672, 0.6663, 0.0511], ["Si", 0.8334, 0.0011, 0.0517], ["Si", 0.6676, 0.1685, 0.0514], ["Si", 0.8338, 0.5001, 0.0507], ["Si", 0.0001, 0.8332, 0.0514], ["Si", 0.0002, 0.3341, 0.0516], ["C", 0.1667, 0.5, 0.0646], ["C", 0.3333, 0.8333, 0.0646], ["C", 0.1667, 1.0, 0.0646], ["C", 0.3333, 0.3333, 0.0646], ["C", 0.5, 0.6667, 0.0646], ["C", 0.5, 0.1667, 0.0646], ["C", 0.6667, 0.5, 0.0646], ["C", 0.8333, 0.8333, 0.0646], ["C", 0.6667, 1.0, 0.0646], ["C", 0.8333, 0.3333, 0.0646], ["C", 0.0, 0.6667, 0.0646], ["C", 0.0, 0.1667, 0.0646], ["Si", 0.1667, 0.5, 0.1036], ["Si", 0.3333, 0.8333, 0.1036], ["Si", 0.1667, 1.0, 0.1036], ["Si", 0.3333, 0.3333, 0.1036], ["Si", 0.5, 0.6667, 0.1036], ["Si", 0.5, 0.1667, 0.1036], ["Si", 0.6667, 0.5, 0.1036], ["Si", 0.8333, 0.8333, 0.1036], ["Si", 0.6667, 1.0, 0.1036], ["Si", 0.8333, 0.3333, 0.1036], ["Si", 0.0, 0.6667, 0.1036], ["Si", 0.0, 0.1667, 0.1036], ["C", 0.1667, 0.6667, 0.1165], ["C", 0.3333, 0.0, 0.1165], ["C", 0.1667, 0.1667, 0.1165], ["C", 0.3333, 0.5, 0.1165], ["C", 0.5, 0.8333, 0.1165], ["C", 0.5, 0.3333, 0.1165], ["C", 0.6667, 0.6667, 0.1165], ["C", 0.8333, 0.0, 0.1165], ["C", 0.6667, 0.1667, 0.1165], ["C", 0.8333, 0.5, 0.1165], ["C", 0.0, 0.8333, 0.1165], ["C", 0.0, 0.3333, 0.1165], ["Si", 0.1667, 0.6667, 0.1554], ["Si", 0.3333, 0.0, 0.1554], ["Si", 0.1667, 0.1667, 0.1554], ["Si", 0.3333, 0.5, 0.1554], ["Si", 0.5, 0.8333, 0.1554], ["Si", 0.5, 0.3333, 0.1554], ["Si", 0.6667, 0.6667, 0.1554], ["Si", 0.8333, 0.0, 0.1554], ["Si", 0.6667, 0.1667, 0.1554], ["Si", 0.8333, 0.5, 0.1554], ["Si", 0.0, 0.8333, 0.1554], ["Si", 0.0, 0.3333, 0.1554], ["C", 1.0, 0.5, 0.1682], ["C", 0.1667, 0.8333, 0.1682], ["C", 0.0, 0.0, 0.1682], ["C", 0.1667, 0.3333, 0.1682], ["C", 0.3333, 0.6667, 0.1682], ["C", 0.3333, 0.1667, 0.1682], ["C", 0.5, 0.5, 0.1682], ["C", 0.6667, 0.8333, 0.1682], ["C", 0.5, 1.0, 0.1682], ["C", 0.6667, 0.3333, 0.1682], ["C", 0.8333, 0.6667, 0.1682], ["C", 0.8333, 0.1667, 0.1682], ["Si", 1.0, 0.5, 0.2071], ["Si", 0.1667, 0.8333, 0.2071], ["Si", 0.0, 0.0, 0.2071], ["Si", 0.1667, 0.3333, 0.2071], ["Si", 0.3333, 0.6667, 0.2071], ["Si", 0.3333, 0.1667, 0.2071], ["Si", 0.5, 0.5, 0.2071], ["Si", 0.6667, 0.8333, 0.2071], ["Si", 0.5, 1.0, 0.2071], ["Si", 0.6667, 0.3333, 0.2071], ["Si", 0.8333, 0.6667, 0.2071], ["Si", 0.8333, 0.1667, 0.2071], ["C", 0.1667, 0.6667, 0.2201], ["C", 0.3333, 0.0, 0.2201], ["C", 0.1667, 0.1667, 0.2201], ["C", 0.3333, 0.5, 0.2201], ["C", 0.5, 0.8333, 0.2201], ["C", 0.5, 0.3333, 0.2201], ["C", 0.6667, 0.6667, 0.2201], ["C", 0.8333, 0.0, 0.2201], ["C", 0.6667, 0.1667, 0.2201], ["C", 0.8333, 0.5, 0.2201], ["C", 0.0, 0.8333, 0.2201], ["C", 0.0, 0.3333, 0.2201], ["H", 0.1667, 0.6667, 0.2421], ["H", 0.3333, 0.0, 0.2421], ["H", 0.1667, 0.1667, 0.2421], ["H", 0.3333, 0.5, 0.2421], ["H", 0.5, 0.8333, 0.2421], ["H", 0.5, 0.3333, 0.2421], ["H", 0.6667, 0.6667, 0.2421], ["H", 0.8333, 0.0, 0.2421], ["H", 0.6667, 0.1667, 0.2421], ["H", 0.8333, 0.5, 0.2421], ["H", 0.0, 0.8333, 0.2421], ["H", 0.0, 0.3333, 0.2421], ["O", 0.3319, 0.6689, 0.597], ["N", 0.664, 0.6408, 0.8393], ["Zn", 0.6597, 0.1079, 0.8331], ["Zn", 0.0385, 0.2158, 0.9568], ["Zn", 0.9585, 0.0832, 0.8278], ["Zn", 0.4792, 0.649, 0.6178], ["Zn", 0.1238, 0.992, 0.627], ["N", 0.7885, 0.9486, 0.6875], ["Zn", 0.476, 0.2276, 0.7898], ["O", 0.2192, 0.584, 0.8571], ["Zn", 0.2964, 0.706, 0.8263], ["Zn", 0.6274, 0.9448, 0.8862], ["Zn", 0.1865, 0.8845, 0.898], ["O", 0.5686, 0.0014, 0.6492], ["O", 0.4825, 0.5587, 0.7492], ["N", 0.8106, 0.8145, 0.7549], ["O", 0.1424, 0.2097, 0.9249], ["N", 0.5663, 0.9247, 0.7504], ["O", 0.5206, 0.7666, 0.8647], ["Zn", 0.9037, 0.8474, 0.6831], ["Sc", 0.9956, 0.6503, 0.938], ["O", 0.3179, 0.1718, 0.9654], ["Zn", 0.1949, 0.1989, 0.7861], ["O", 0.2969, 0.3816, 0.7044], ["Sc", 0.0207, 0.109, 0.8925], ["O", 0.0843, 0.805, 0.755], ["O", 0.669, 0.8374, 0.967], ["Zn", 0.6098, 0.7598, 0.7514], ["Zn", 0.1867, 0.5091, 0.9463], ["O", 0.3492, 0.6893, 0.9675], ["Zn", 0.6171, 0.7972, 0.8272], ["O", 0.5142, 0.0097, 0.9666], ["Zn", 0.3061, 0.7617, 0.675], ["Zn", 0.8349, 0.831, 0.912], ["O", 0.4492, 0.6919, 0.8022], ["O", 0.9994, 0.0117, 0.9676], ["O", 0.2422, 0.6099, 0.7528], ["O", 0.1651, 0.5772, 0.695], ["N", 0.2505, 0.8048, 0.7991], ["O", 0.1241, 0.2092, 0.6539], ["O", 0.964, 0.5186, 0.7418], ["O", 0.8556, 0.6732, 0.9645], ["N", 0.0599, 0.0195, 0.8021], ["N", 0.6454, 0.3085, 0.6357], ["Zn", 0.5144, 0.1793, 0.8908], ["Sc", 0.8381, 0.633, 0.7505], ["N", 0.9986, 0.007, 0.6007], ["Zn", 0.8656, 0.93, 0.7861], ["Sc", 0.0069, 0.6812, 0.6238], ["O", 0.7914, 0.4162, 0.6842], ["O", 0.4812, 0.4944, 0.9656], ["Sc", 0.155, 0.4242, 0.7265], ["Zn", 0.1193, 0.4015, 0.8397], ["Zn", 0.7683, 0.384, 0.7958], ["Zn", 0.0039, 0.1926, 0.6166], ["Zn", 0.6497, 0.4386, 0.6073], ["O", 0.4414, 0.6962, 0.6579], ["Sc", 0.3061, 0.3017, 0.6233], ["Zn", 0.6948, 0.985, 0.7184], ["O", 0.4532, 0.2412, 0.7], ["Zn", 0.1355, 0.0076, 0.942], ["O", 0.5896, 0.0929, 0.8688], ["Sc", 0.1118, 0.7153, 0.7201], ["O", 0.1334, 0.4677, 0.8026], ["Zn", 0.8057, 0.6378, 0.8194], ["O", 0.1938, 0.7213, 0.9125], ["N", 0.6512, 0.8174, 0.6015], ["Sc", 0.4393, 0.3611, 0.7363], ["Zn", 0.1485, 0.9055, 0.7939], ["Zn", 0.4913, 0.1802, 0.9466], ["Zn", 0.3187, 0.82, 0.616], ["O", 0.982, 0.5087, 0.5985], ["O", 0.9344, 0.7247, 0.7092], ["Sc", 0.7906, 0.3569, 0.722], ["N", 0.5073, 0.841, 0.9195], ["O", 0.6675, 0.4341, 0.7396], ["Zn", 0.5904, 0.3803, 0.67], ["Sc", 0.3495, 0.3502, 0.9328], ["N", 0.0275, 0.5132, 0.964], ["Sc", 0.7038, 0.1995, 0.6661], ["O", 0.8226, 0.6484, 0.5974], ["O", 0.3924, 0.1584, 0.7531], ["O", 0.4916, 0.3166, 0.9111], ["N", 0.7546, 0.9984, 0.8145], ["N", 0.6579, 0.3402, 0.9628], ["Zn", 0.6285, 0.6501, 0.877], ["Sc", 0.7014, 0.999, 0.9407], ["Zn", 0.9963, 0.9193, 0.7344], ["O", 0.9587, 0.289, 0.7098], ["Zn", 0.3778, 0.5205, 0.6768], ["Zn", 0.5108, 0.4817, 0.8227], ["N", 0.3242, 0.519, 0.9197], ["Sc", 0.5198, 0.6736, 0.9398], ["N", 0.1814, 0.3456, 0.5999], ["N", 0.8222, 0.1656, 0.5991], ["N", 0.041, 0.9245, 0.9054], ["O", 0.2049, 0.3198, 0.7556], ["O", 0.2983, 0.0987, 0.647], ["O", 0.0481, 0.2192, 0.8563], ["Zn", 0.6637, 0.0451, 0.7816], ["Sc", 0.0896, 0.6049, 0.7803], ["Zn", 0.6205, 0.8657, 0.6665], ["O", 0.9049, 0.2793, 0.6516], ["O", 0.8534, 0.4817, 0.9182], ["O", 0.0838, 0.0429, 0.7034], ["Zn", 0.8284, 0.8346, 0.6155], ["N", 0.843, 0.1803, 0.9638], ["O", 0.3472, 0.1763, 0.596], ["Sc", 0.3296, 0.5069, 0.7795], ["O", 0.1718, 0.8447, 0.9649], ["Sc", 0.3565, 0.8578, 0.9408], ["O", 0.4778, 0.9931, 0.597], ["Zn", 0.4654, 0.1327, 0.6245], ["Zn", 0.3884, 0.8171, 0.7714], ["Sc", 0.3372, 0.6672, 0.8909], ["Zn", 0.9991, 0.4357, 0.6766], ["Zn", 0.8257, 0.3284, 0.6161], ["O", 0.3702, 0.0284, 0.9178], ["Zn", 0.6809, 0.488, 0.9308], ["O", 0.4955, 0.4869, 0.5976], ["N", 0.8838, 0.5798, 0.7928], ["Zn", 0.8379, 0.3495, 0.9485], ["O", 0.9414, 0.8066, 0.6453], ["N", 0.391, 0.3482, 0.7983], ["O", 0.1806, 0.7333, 0.645], ["Zn", 0.6596, 0.9964, 0.6141], ["N", 0.8153, 0.0108, 0.9053], ["O", 0.3058, 0.8816, 0.705], ["Zn", 0.9628, 0.1452, 0.6823], ["Sc", 0.4454, 0.0679, 0.7224], ["O", 0.1534, 0.8317, 0.5968], ["O", 0.651, 0.1439, 0.7081], ["N", 0.6329, 0.1941, 0.7996], ["N", 0.6641, 0.6482, 0.9144], ["Sc", 0.2535, 0.1838, 0.6819], ["O", 0.4517, 0.426, 0.6535]]}, "structure_after_r2scan": {"lattice_angstrom": [[9.228, 5.328, 0.0], [-9.228, 5.328, 0.0], [0.0, 0.0, 48.625]], "sites_fractional": [["Si", 0.9984, 0.4975, 0.5646], ["Si", 0.1597, 0.8311, 0.5633], ["Si", 0.9985, 0.0017, 0.5658], ["Si", 0.167, 0.334, 0.5659], ["Si", 0.3303, 0.6648, 0.5636], ["Si", 0.3286, 0.1649, 0.563], ["Si", 0.4957, 0.4987, 0.5634], ["Si", 0.6636, 0.8302, 0.5654], ["Si", 0.4905, 0.9954, 0.563], ["Si", 0.6636, 0.3301, 0.5564], ["Si", 0.8269, 0.6611, 0.5641], ["Si", 0.8309, 0.1645, 0.5635], ["C", 0.1629, 0.6652, 0.5512], ["C", 0.3271, 0.9974, 0.5504], ["C", 0.1642, 0.1661, 0.5508], ["C", 0.3318, 0.4998, 0.5507], ["C", 0.498, 0.8327, 0.551], ["C", 0.4973, 0.3327, 0.5504], ["C", 0.6633, 0.6638, 0.5512], ["C", 0.8302, 0.9969, 0.5512], ["C", 0.6603, 0.1618, 0.5503], ["C", 0.8318, 0.4979, 0.5505], ["C", 0.9935, 0.8301, 0.5515], ["C", 0.9986, 0.3331, 0.5512], ["Si", 0.1661, 0.6659, 0.5122], ["Si", 0.3313, 0.9988, 0.5117], ["Si", 0.1653, 0.1661, 0.5124], ["Si", 0.3329, 0.5, 0.5121], ["Si", 0.5, 0.8331, 0.5122], ["Si", 0.4991, 0.3334, 0.5109], ["Si", 0.6662, 0.6671, 0.5122], ["Si", 0.8333, 0.9992, 0.5125], ["Si", 0.6656, 0.1652, 0.511], ["Si", 0.8338, 0.5001, 0.5111], ["Si", 0.9985, 0.8333, 0.5124], ["Si", 0.0008, 0.3334, 0.5125], ["C", 0.1667, 0.5, 0.499], ["C", 0.3333, 0.8333, 0.499], ["C", 0.1667, 1.0, 0.499], ["C", 0.3333, 0.3333, 0.499], ["C", 0.5, 0.6667, 0.499], ["C", 0.5, 0.1667, 0.499], ["C", 0.6667, 0.5, 0.499], ["C", 0.8333, 0.8333, 0.499], ["C", 0.6667, 1.0, 0.499], ["C", 0.8333, 0.3333, 0.499], ["C", 0.0, 0.6667, 0.499], ["C", 0.0, 0.1667, 0.499], ["Si", 0.1667, 0.5, 0.46], ["Si", 0.3333, 0.8333, 0.46], ["Si", 0.1667, 1.0, 0.46], ["Si", 0.3333, 0.3333, 0.46], ["Si", 0.5, 0.6667, 0.46], ["Si", 0.5, 0.1667, 0.46], ["Si", 0.6667, 0.5, 0.46], ["Si", 0.8333, 0.8333, 0.46], ["Si", 0.6667, 1.0, 0.46], ["Si", 0.8333, 0.3333, 0.46], ["Si", 0.0, 0.6667, 0.46], ["Si", 0.0, 0.1667, 0.46], ["C", 0.1667, 0.6667, 0.4471], ["C", 0.3333, 0.0, 0.4471], ["C", 0.1667, 0.1667, 0.4471], ["C", 0.3333, 0.5, 0.4471], ["C", 0.5, 0.8333, 0.4471], ["C", 0.5, 0.3333, 0.4471], ["C", 0.6667, 0.6667, 0.4471], ["C", 0.8333, 0.0, 0.4471], ["C", 0.6667, 0.1667, 0.4471], ["C", 0.8333, 0.5, 0.4471], ["C", 0.0, 0.8333, 0.4471], ["C", 0.0, 0.3333, 0.4471], ["Si", 0.1667, 0.6667, 0.4082], ["Si", 0.3333, 0.0, 0.4082], ["Si", 0.1667, 0.1667, 0.4082], ["Si", 0.3333, 0.5, 0.4082], ["Si", 0.5, 0.8333, 0.4082], ["Si", 0.5, 0.3333, 0.4082], ["Si", 0.6667, 0.6667, 0.4082], ["Si", 0.8333, 0.0, 0.4082], ["Si", 0.6667, 0.1667, 0.4082], ["Si", 0.8333, 0.5, 0.4082], ["Si", 0.0, 0.8333, 0.4082], ["Si", 0.0, 0.3333, 0.4082], ["C", 1.0, 0.5, 0.3954], ["C", 0.1667, 0.8333, 0.3954], ["C", 0.0, 0.0, 0.3954], ["C", 0.1667, 0.3333, 0.3954], ["C", 0.3333, 0.6667, 0.3954], ["C", 0.3333, 0.1667, 0.3954], ["C", 0.5, 0.5, 0.3954], ["C", 0.6667, 0.8333, 0.3954], ["C", 0.5, 1.0, 0.3954], ["C", 0.6667, 0.3333, 0.3954], ["C", 0.8333, 0.6667, 0.3954], ["C", 0.8333, 0.1667, 0.3954], ["Si", 1.0, 0.5, 0.3565], ["Si", 0.1667, 0.8333, 0.3565], ["Si", 0.0, 0.0, 0.3565], ["Si", 0.1667, 0.3333, 0.3565], ["Si", 0.3333, 0.6667, 0.3565], ["Si", 0.3333, 0.1667, 0.3565], ["Si", 0.5, 0.5, 0.3565], ["Si", 0.6667, 0.8333, 0.3565], ["Si", 0.5, 1.0, 0.3565], ["Si", 0.6667, 0.3333, 0.3565], ["Si", 0.8333, 0.6667, 0.3565], ["Si", 0.8333, 0.1667, 0.3565], ["C", 0.1667, 0.6667, 0.3435], ["C", 0.3333, 0.0, 0.3435], ["C", 0.1667, 0.1667, 0.3435], ["C", 0.3333, 0.5, 0.3435], ["C", 0.5, 0.8333, 0.3435], ["C", 0.5, 0.3333, 0.3435], ["C", 0.6667, 0.6667, 0.3435], ["C", 0.8333, 0.0, 0.3435], ["C", 0.6667, 0.1667, 0.3435], ["C", 0.8333, 0.5, 0.3435], ["C", 0.0, 0.8333, 0.3435], ["C", 0.0, 0.3333, 0.3435], ["H", 0.1667, 0.6667, 0.3215], ["H", 0.3333, 0.0, 0.3215], ["H", 0.1667, 0.1667, 0.3215], ["H", 0.3333, 0.5, 0.3215], ["H", 0.5, 0.8333, 0.3215], ["H", 0.5, 0.3333, 0.3215], ["H", 0.6667, 0.6667, 0.3215], ["H", 0.8333, 0.0, 0.3215], ["H", 0.6667, 0.1667, 0.3215], ["H", 0.8333, 0.5, 0.3215], ["H", 0.0, 0.8333, 0.3215], ["H", 0.0, 0.3333, 0.3215], ["Si", 0.0091, 0.5054, 0.9982], ["Si", 0.1687, 0.8353, 0.9994], ["Si", 0.9977, 0.9977, 0.0003], ["Si", 0.167, 0.3347, 0.0074], ["Si", 0.337, 0.6728, 0.0009], ["Si", 0.3346, 0.1687, 0.9994], ["Si", 0.4989, 0.4959, 0.9994], ["Si", 0.6694, 0.8334, 0.0008], ["Si", 0.5053, 0.0034, 0.0007], ["Si", 0.6676, 0.3361, 0.9975], ["Si", 0.8394, 0.6669, 0.9976], ["Si", 0.8351, 0.1683, 0.999], ["C", 0.1703, 0.6708, 0.0131], ["C", 0.3356, 0.0024, 0.0122], ["C", 0.1673, 0.1667, 0.0129], ["C", 0.3352, 0.5028, 0.0131], ["C", 0.5038, 0.836, 0.0137], ["C", 0.5, 0.3329, 0.0126], ["C", 0.6684, 0.6643, 0.0116], ["C", 0.8346, 0.0014, 0.0131], ["C", 0.6699, 0.1704, 0.0126], ["C", 0.8376, 0.5007, 0.0116], ["C", 0.0022, 0.8343, 0.0126], ["C", 0.0008, 0.3352, 0.0131], ["Si", 0.1667, 0.6678, 0.0516], ["Si", 0.334, 0.0005, 0.0514], ["Si", 0.1668, 0.1661, 0.0525], ["Si", 0.334, 0.5009, 0.0525], ["Si", 0.5006, 0.8343, 0.052], ["Si", 0.5008, 0.3331, 0.0513], ["Si", 0.6675, 0.6656, 0.051], ["Si", 0.8328, 0.9999, 0.0516], ["Si", 0.6673, 0.1675, 0.0512], ["Si", 0.8341, 0.5002, 0.0506], ["Si", 0.9997, 0.8325, 0.0513], ["Si", 0.999, 0.3336, 0.0523], ["C", 0.1667, 0.5, 0.0646], ["C", 0.3333, 0.8333, 0.0646], ["C", 0.1667, 1.0, 0.0646], ["C", 0.3333, 0.3333, 0.0646], ["C", 0.5, 0.6667, 0.0646], ["C", 0.5, 0.1667, 0.0646], ["C", 0.6667, 0.5, 0.0646], ["C", 0.8333, 0.8333, 0.0646], ["C", 0.6667, 1.0, 0.0646], ["C", 0.8333, 0.3333, 0.0646], ["C", 0.0, 0.6667, 0.0646], ["C", 0.0, 0.1667, 0.0646], ["Si", 0.1667, 0.5, 0.1036], ["Si", 0.3333, 0.8333, 0.1036], ["Si", 0.1667, 1.0, 0.1036], ["Si", 0.3333, 0.3333, 0.1036], ["Si", 0.5, 0.6667, 0.1036], ["Si", 0.5, 0.1667, 0.1036], ["Si", 0.6667, 0.5, 0.1036], ["Si", 0.8333, 0.8333, 0.1036], ["Si", 0.6667, 1.0, 0.1036], ["Si", 0.8333, 0.3333, 0.1036], ["Si", 0.0, 0.6667, 0.1036], ["Si", 0.0, 0.1667, 0.1036], ["C", 0.1667, 0.6667, 0.1165], ["C", 0.3333, 0.0, 0.1165], ["C", 0.1667, 0.1667, 0.1165], ["C", 0.3333, 0.5, 0.1165], ["C", 0.5, 0.8333, 0.1165], ["C", 0.5, 0.3333, 0.1165], ["C", 0.6667, 0.6667, 0.1165], ["C", 0.8333, 0.0, 0.1165], ["C", 0.6667, 0.1667, 0.1165], ["C", 0.8333, 0.5, 0.1165], ["C", 0.0, 0.8333, 0.1165], ["C", 0.0, 0.3333, 0.1165], ["Si", 0.1667, 0.6667, 0.1554], ["Si", 0.3333, 0.0, 0.1554], ["Si", 0.1667, 0.1667, 0.1554], ["Si", 0.3333, 0.5, 0.1554], ["Si", 0.5, 0.8333, 0.1554], ["Si", 0.5, 0.3333, 0.1554], ["Si", 0.6667, 0.6667, 0.1554], ["Si", 0.8333, 0.0, 0.1554], ["Si", 0.6667, 0.1667, 0.1554], ["Si", 0.8333, 0.5, 0.1554], ["Si", 0.0, 0.8333, 0.1554], ["Si", 0.0, 0.3333, 0.1554], ["C", 1.0, 0.5, 0.1682], ["C", 0.1667, 0.8333, 0.1682], ["C", 0.0, 0.0, 0.1682], ["C", 0.1667, 0.3333, 0.1682], ["C", 0.3333, 0.6667, 0.1682], ["C", 0.3333, 0.1667, 0.1682], ["C", 0.5, 0.5, 0.1682], ["C", 0.6667, 0.8333, 0.1682], ["C", 0.5, 1.0, 0.1682], ["C", 0.6667, 0.3333, 0.1682], ["C", 0.8333, 0.6667, 0.1682], ["C", 0.8333, 0.1667, 0.1682], ["Si", 1.0, 0.5, 0.2071], ["Si", 0.1667, 0.8333, 0.2071], ["Si", 0.0, 0.0, 0.2071], ["Si", 0.1667, 0.3333, 0.2071], ["Si", 0.3333, 0.6667, 0.2071], ["Si", 0.3333, 0.1667, 0.2071], ["Si", 0.5, 0.5, 0.2071], ["Si", 0.6667, 0.8333, 0.2071], ["Si", 0.5, 1.0, 0.2071], ["Si", 0.6667, 0.3333, 0.2071], ["Si", 0.8333, 0.6667, 0.2071], ["Si", 0.8333, 0.1667, 0.2071], ["C", 0.1667, 0.6667, 0.2201], ["C", 0.3333, 0.0, 0.2201], ["C", 0.1667, 0.1667, 0.2201], ["C", 0.3333, 0.5, 0.2201], ["C", 0.5, 0.8333, 0.2201], ["C", 0.5, 0.3333, 0.2201], ["C", 0.6667, 0.6667, 0.2201], ["C", 0.8333, 0.0, 0.2201], ["C", 0.6667, 0.1667, 0.2201], ["C", 0.8333, 0.5, 0.2201], ["C", 0.0, 0.8333, 0.2201], ["C", 0.0, 0.3333, 0.2201], ["H", 0.1667, 0.6667, 0.2421], ["H", 0.3333, 0.0, 0.2421], ["H", 0.1667, 0.1667, 0.2421], ["H", 0.3333, 0.5, 0.2421], ["H", 0.5, 0.8333, 0.2421], ["H", 0.5, 0.3333, 0.2421], ["H", 0.6667, 0.6667, 0.2421], ["H", 0.8333, 0.0, 0.2421], ["H", 0.6667, 0.1667, 0.2421], ["H", 0.8333, 0.5, 0.2421], ["H", 0.0, 0.8333, 0.2421], ["H", 0.0, 0.3333, 0.2421], ["O", 0.3309, 0.6683, 0.597], ["N", 0.678, 0.6105, 0.841], ["Zn", 0.6789, 0.0828, 0.8346], ["Zn", 0.9766, 0.1443, 0.9441], ["Zn", 0.9725, 0.0514, 0.8277], ["Zn", 0.4819, 0.6535, 0.6173], ["Zn", 0.1351, 0.9877, 0.6233], ["N", 0.7877, 0.91, 0.688], ["Zn", 0.4864, 0.1933, 0.7919], ["O", 0.2295, 0.553, 0.858], ["Zn", 0.3065, 0.6723, 0.8268], ["Zn", 0.6433, 0.9286, 0.8877], ["Zn", 0.1945, 0.8732, 0.8975], ["O", 0.5756, 0.9918, 0.6494], ["O", 0.5064, 0.5259, 0.7544], ["N", 0.8246, 0.7866, 0.7536], ["O", 0.1496, 0.1927, 0.9238], ["N", 0.574, 0.8917, 0.7515], ["O", 0.539, 0.7517, 0.8658], ["Zn", 0.8981, 0.8067, 0.6835], ["Sc", 0.9939, 0.6509, 0.9364], ["O", 0.3209, 0.1669, 0.9653], ["Zn", 0.2086, 0.1618, 0.7865], ["O", 0.3419, 0.3765, 0.7066], ["Sc", 0.0284, 0.073, 0.8927], ["O", 0.0966, 0.7784, 0.7541], ["O", 0.6672, 0.833, 0.9672], ["Zn", 0.6213, 0.728, 0.7532], ["Zn", 0.1798, 0.5073, 0.9428], ["O", 0.3487, 0.6814, 0.9675], ["Zn", 0.6301, 0.7669, 0.8283], ["O", 0.5098, 0.0017, 0.9666], ["Zn", 0.3139, 0.7393, 0.6747], ["Zn", 0.8307, 0.8157, 0.9183], ["O", 0.4598, 0.6587, 0.8042], ["O", 0.0009, 0.0018, 0.9671], ["O", 0.2605, 0.5748, 0.7544], ["O", 0.1925, 0.548, 0.6939], ["N", 0.2568, 0.7668, 0.7993], ["O", 0.1807, 0.2747, 0.6601], ["O", 0.9831, 0.497, 0.7417], ["O", 0.858, 0.6704, 0.9645], ["N", 0.0683, 0.9827, 0.8021], ["N", 0.6558, 0.3077, 0.6333], ["Zn", 0.5248, 0.1638, 0.8908], ["Sc", 0.8521, 0.6038, 0.7518], ["N", 0.9979, 0.005, 0.601], ["Zn", 0.8746, 0.8968, 0.7858], ["Sc", 0.0124, 0.6734, 0.6249], ["O", 0.784, 0.3857, 0.6848], ["O", 0.4723, 0.482, 0.9663], ["Sc", 0.187, 0.404, 0.728], ["Zn", 0.1332, 0.3684, 0.8413], ["Zn", 0.7802, 0.352, 0.7967], ["Zn", 0.9955, 0.1868, 0.6153], ["Zn", 0.6434, 0.4713, 0.6189], ["O", 0.4477, 0.6808, 0.6568], ["Sc", 0.3092, 0.3076, 0.6247], ["Zn", 0.6896, 0.9407, 0.7189], ["O", 0.4617, 0.2089, 0.6994], ["Zn", 0.1462, 0.9946, 0.9437], ["O", 0.6142, 0.0838, 0.8707], ["Sc", 0.1228, 0.6869, 0.7197], ["O", 0.1448, 0.4312, 0.8037], ["Zn", 0.8189, 0.6028, 0.8211], ["O", 0.1956, 0.7037, 0.9128], ["N", 0.6549, 0.8172, 0.6011], ["Sc", 0.4628, 0.3371, 0.7381], ["Zn", 0.1552, 0.8674, 0.7942], ["Zn", 0.4929, 0.1717, 0.9463], ["Zn", 0.3263, 0.8221, 0.617], ["O", 0.9851, 0.5069, 0.5983], ["O", 0.9508, 0.7001, 0.7078], ["Sc", 0.8133, 0.3331, 0.7215], ["N", 0.5076, 0.8309, 0.9197], ["O", 0.6871, 0.4033, 0.7402], ["Zn", 0.6007, 0.3651, 0.6729], ["Sc", 0.3557, 0.3401, 0.9317], ["N", 0.0294, 0.5081, 0.9634], ["Sc", 0.7182, 0.1894, 0.6662], ["O", 0.8181, 0.6409, 0.5981], ["O", 0.413, 0.1332, 0.7538], ["O", 0.4955, 0.3013, 0.9102], ["N", 0.7684, 0.968, 0.8153], ["N", 0.6584, 0.3347, 0.9626], ["Zn", 0.6435, 0.6274, 0.8782], ["Sc", 0.6821, 0.9899, 0.9422], ["Zn", 0.0126, 0.8906, 0.7343], ["O", 0.9844, 0.2708, 0.7102], ["Zn", 0.3863, 0.4998, 0.6758], ["Zn", 0.5231, 0.4449, 0.826], ["N", 0.3234, 0.5059, 0.9201], ["Sc", 0.5187, 0.662, 0.9411], ["N", 0.1785, 0.3388, 0.6003], ["N", 0.8173, 0.1643, 0.5977], ["N", 0.0352, 0.8855, 0.9093], ["O", 0.229, 0.2889, 0.756], ["O", 0.297, 0.1033, 0.646], ["O", 0.0605, 0.1832, 0.8571], ["Zn", 0.6751, 0.012, 0.7827], ["Sc", 0.1006, 0.567, 0.7812], ["Zn", 0.6265, 0.8551, 0.6656], ["O", 0.9122, 0.2593, 0.649], ["O", 0.8568, 0.4775, 0.9174], ["O", 0.0931, 0.0277, 0.7039], ["Zn", 0.8306, 0.8319, 0.6162], ["N", 0.8402, 0.1735, 0.9639], ["O", 0.3441, 0.1763, 0.5961], ["Sc", 0.3446, 0.4701, 0.7829], ["O", 0.1749, 0.8385, 0.9653], ["Sc", 0.3514, 0.8425, 0.941], ["O", 0.4787, 0.9938, 0.5972], ["Zn", 0.4708, 0.1419, 0.6232], ["Zn", 0.3981, 0.7807, 0.7725], ["Sc", 0.3468, 0.6552, 0.8906], ["Zn", 0.064, 0.3833, 0.6726], ["Zn", 0.8309, 0.3283, 0.6161], ["O", 0.3716, 0.016, 0.9173], ["Zn", 0.6813, 0.475, 0.9313], ["O", 0.4926, 0.4875, 0.5976], ["N", 0.8966, 0.5493, 0.7934], ["Zn", 0.8406, 0.347, 0.9486], ["O", 0.9414, 0.7935, 0.6446], ["N", 0.3987, 0.31, 0.802], ["O", 0.1888, 0.7314, 0.6456], ["Zn", 0.6613, 0.9947, 0.6138], ["N", 0.8328, 0.007, 0.9113], ["O", 0.3192, 0.8558, 0.7057], ["Zn", 0.9598, 0.0992, 0.6929], ["Sc", 0.4625, 0.0427, 0.7228], ["O", 0.1549, 0.8308, 0.5975], ["O", 0.6709, 0.1181, 0.708], ["N", 0.6457, 0.1612, 0.8007], ["N", 0.6584, 0.6317, 0.9162], ["Sc", 0.2667, 0.1734, 0.6839], ["O", 0.4991, 0.4419, 0.6514]]}, "definitions": "The barrier for holes is the channel's valence edge less the insulator's, and that for electrons is the insulator's conduction edge less the channel's. By our own rule, the glass's valence edge passes over one filled level for every 20 anions, which in oxides usually puts it 0.2 to 0.7 eV under the highest, and with nitrogen can put it further. Its conduction edge passes over up to as many empty levels that are spread over fewer than ten atoms.", "run_times": ["r²SCAN and HSE06 on the channel's crystal (8 atoms): 8 s on 16 vCPUs (Intel Xeon).", "melt, quench and vibrations of the glass with PET-MAD, 6 runs (134 atoms): 1,525 to 3,620 s each on 4 vCPUs (AMD EPYC, Intel Xeon).", "r²SCAN relaxation of the glass in the DFT code, 6 runs (134 atoms): 184 to 1,358 s each on 16 vCPUs (Intel Xeon).", "levels of the glass in the DFT code, once with HSE06 and twice with dielectric-dependent PBE0, 6 runs (134 atoms): 688 to 2,129 s each on 16 vCPUs (Intel Xeon).", "melt and quench of the insulator on the channel with PET-MAD, 10 runs (304 atoms): 713 to 1,803 s each on 16 vCPUs (AMD EPYC, Intel Xeon).", "r²SCAN relaxation of the stack in the DFT code, 10 runs (400 atoms): 413 to 1,052 s each on 16 vCPUs (AMD EPYC, Intel Xeon)."]}